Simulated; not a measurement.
{"formula": "ScNi15Al4", "space_group": "P4/mmm", "property": "Bader charges", "method": {"name": "r²SCAN, with Bader's analysis of the density", "program": "our DFT code", "known_error": "In our tests on over 100 crystals, our DFT code's and VASP's mean charges of an element differed by 0.01 e in the median, and by about 0.3 e at most, in perchlorates, where our DFT code's match a calculation with all the electrons."}, "notes": ["Sites are numbered by element in the order of the structure's list, and are given only where an element's atoms differ by 0.05 e or more.", "A Bader charge is not an oxidation state: in a salt it's usually smaller, and in an alloy it also counts how the atoms share the space.", "Our own script averages the atoms' charges, and gives any maximum of the density on a bond between two like atoms of a non-metal or metalloid to those atoms.", "Electrons between the atoms, as in an electride, count as an atom's unless the density has a maximum there."], "caution": "The crystal's structure or ground state is in some doubt; see the notes after the results.", "values": {"mean_charges_e": {"Sc": 1.49, "Ni": -0.64, "Al": 2.03}, "charges_of_unlike_sites_e": {"Ni1": -0.54, "Ni2": -0.7, "Ni3": -0.61, "Ni4": -0.62, "Ni5": -0.59, "Ni6": -0.71}, "mean_basin_volumes_Å3": {"Sc": 9.1, "Ni": 13.0, "Al": 5.1}}, "structure": {"cell": {"a": 3.566, "c": 17.681}, "sites": [["Sc", "1a", 0, 0, 0], ["Ni", "1c", 0.5, 0.5, 0], ["Ni", "2e", 0, 0.5, 0.5], ["Ni", "2h", 0.5, 0.5, 0.2051], ["Ni", "2h", 0.5, 0.5, 0.4016], ["Ni", "4i", 0, 0.5, 0.108], ["Ni", "4i", 0, 0.5, 0.303], ["Al", "2g", 0, 0, 0.2053], ["Al", "2g", 0, 0, 0.4016]], "relaxed_in": "r²SCAN", "starting_structure": "a calculated one from the Alexandria database"}, "ground_state": {"method": "r²SCAN", "program": "our DFT code", "energy_above_hull_meV_per_atom": 8, "magnetic_order": "ferromagnetic", "kind_of_order_is_decided_in_this_method": false}, "notes_on_the_results": {"notes": ["The remaining notes are on the crystal's structure and ground state.", "The magnetic order is undecided, since the lowest states are too close to rank with confidence. DFT often gives a metal weak moments that the real one lacks, so this one's may not be real."]}, "run_times": {"this_property": ["Our DFT code, r²SCAN single point with Bader charges (20 atoms, 968 k-points, spin-polarised): 1.7 min on 16 vCPUs (AMD EPYC)."]}}